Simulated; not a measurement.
{"formula": "FrHS3", "space_group": "P2_1", "property": "relaxed structure and formation energy", "method": {"name": "r²SCAN+rVV10", "program": "dft", "known_error": "On compounds with a large volume per atom in our tests, it missed measured formation enthalpies by 0.06 eV per atom and volumes by 1.7% on average."}, "notes": ["The values with spin–orbit coupling rest on a further run, with no atom moved. All the others leave it out.", "The hull is built from a list of measured and predicted phases of these elements, in the same method. Most of those were relaxed by a learned potential and then loosely by DFT, which in a few left the potential's cell as it was.", "The formation energy leaves out zero-point energy, which matters with so much hydrogen.", "A label such as S1 counts that element's sites, in the structure's order.", "Nearly all the compounds of Fr from which the hull is built are copies of like elements' compounds, so a missing competing phase is likelier than usual.", "Francium has no stable isotope, so this crystal is radioactive.", "The gap in r²SCAN+rVV10 is typically 20 to 30% too narrow, by our tests."], "caution": "Some of these results are doubtful; see the notes after them.", "structure": {"cell": {"a": 4.805, "b": 8.373, "c": 7.733, "beta": 116.18}, "sites": [["Fr", "2a", 0.1489, 0, 0.2046], ["H", "2a", 0.3701, 0.4822, 0.2365], ["S", "2a", 0.0073, 0.8782, 0.623], ["S", "2a", 0.2097, 0.5708, 0.3183], ["S", "2a", 0.3982, 0.8153, 0.8648]], "relaxed_in": "r²SCAN+rVV10", "before_relaxation": {"source": "a guess, made by putting other elements into another crystal's structure, with its cell estimated from like compounds, by learned potentials and a fit to DFT's volumes", "space_group": "P2_1", "cell": {"a": 5.029, "b": 10.044, "c": 6.633, "beta": 105.9}, "sites": [["Fr", "2a", 0.1365, 0, 0.1592], ["H", "2a", 0.3803, 0.3746, 0.2909], ["S", "2a", 0.0445, 0.7803, 0.5741], ["S", "2a", 0.2065, 0.4426, 0.3953], ["S", "2a", 0.3637, 0.7587, 0.8477]]}}, "values": {"formation_energy_eV_per_atom": -0.538, "energy_above_hull_meV_per_atom": 34, "band_gap_eV": 1.97, "gap_is_direct": false, "least_direct_gap_eV": 2.19, "density_g_per_cm3": 3.81, "volume_Å3_per_atom": 27.92, "magnetic_order": "none", "formation_energy_with_spin_orbit_eV_per_atom": -0.539, "band_gap_with_spin_orbit_eV": 1.96, "least_direct_gap_with_spin_orbit_eV": 2.19, "dimensions_of_bonding": 3, "is_polar": true, "nearest_neighbours_Å": {"H–S": 1.41, "S–S": 2.05, "Fr–S": 3.6}, "neighbours": {"Fr": "10 S at 3.60 to 4.09 Å [1 more S at 4.36 Å]", "H": "1 S at 1.41 Å, facing 1 S at 2.14 Å (S–H···S 171°)", "S1": "2 S at 2.05 and 2.08 Å (110° apart) and 3 Fr (1 at 3.64, 1 at 3.73 and 1 at 4.09 Å)", "S2": "1 H at 1.41 Å, 1 S at 2.08 Å and 3 Fr (1 at 3.66 and 2 at 3.68 Å)", "S3": "1 S at 2.05 Å and 4 Fr at 3.60 to 3.73 Å"}, "lowest_mixture_of_other_formulas": [{"formula": "FrS3", "space_group": "P-1", "share_of_atoms": 0.64, "formation_energy_eV_per_atom": -0.653, "structure_is_by_analogy": true}, {"formula": "H2S", "space_group": "Pbcm", "share_of_atoms": 0.24, "formation_energy_eV_per_atom": -0.175, "structure_is_from": "the Materials Project"}, {"formula": "FrSH", "space_group": "I4/m", "share_of_atoms": 0.12, "formation_energy_eV_per_atom": -0.925, "structure_is_by_analogy": true}], "energy_above_that_mixture_meV_per_atom": 34}, "notes_on_the_results": {"notes": ["DFT reaches this structure both by itself and after a learned potential has taken the relaxation's first steps. No distortion of lower symmetry was looked for, except any that an order of spins or orbitals brings, so the crystal may be unstable against one.", "The crystal's relaxation moved far from the starting structure.", "The formation energy is relative to bcc Fr (a calculated form, as the solid has never been made), H₂ molecules and orthorhombic S₈.", "Another structure of this formula, one built by analogy with a form of CsHS₃, in space group P2_1 too but with its atoms arranged differently, lies 24 meV per atom above the crystal.", "No moments survive from a start with parallel spins.", "The band gap is indirect, from the zone-boundary point k = (0, 0, 0.5) to the zone-boundary point k = (0.5, 0, 0). The least direct gap lies at the zone-boundary point k = (0, 0, 0.5). Here k is in the reciprocal axes of the conventional cell."]}, "run_times": {"relaxation_and_ground_state": ["The learned potential PET-MAD, first guess at the structure, which DFT may not use (10 atoms): 12 s on 4 vCPUs (AMD EPYC).", "r²SCAN+rVV10 single point, 3 runs (10 atoms): from 44 s (24 k-points) to 2.3 min (40 k-points, spin-polarised) on 4 vCPUs (Intel Xeon), summing to 5.1 min.", "r²SCAN+rVV10 single point (10 atoms, 144 k-points): 14 s on 16 vCPUs (Intel Xeon).", "r²SCAN+rVV10 relaxation, 3 runs (10 atoms): from 20 s (36 k-points, 2 steps) to 1.7 min (40 k-points, 21 steps) on 16 vCPUs, summing to 3.6 min.", "r²SCAN+rVV10 relaxation, 2 runs (10 atoms, 24 k-points): 53 s (2 steps) and 3.3 min (8 steps) on 4 vCPUs (Intel Xeon).", "r²SCAN+rVV10 single point with band energies (10 atoms, 36 k-points, bands at 102 k-points): 12 s on 16 vCPUs (AMD EPYC).", "r²SCAN+rVV10 single point with band energies (10 atoms, 36 k-points, bands at 38 k-points): 53 s on 4 vCPUs (Intel Xeon).", "r²SCAN+rVV10+SOC single point with band energies (10 atoms, 24 k-points, bands at 12 k-points): 35 s on 16 vCPUs (Intel Xeon).", "Together these used 1.9 vCPU-hours."]}}